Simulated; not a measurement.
{"title": "First ligand exchange, on α-cristobalite SiO₂(101) with 4.9 single silanols per nm²: SiMe₃(NC₄H₈) binds at O–H and loses Me as CH₄", "sort": "first ligand exchange", "process": "Steps of this sort occur in an inhibitor's adsorption for area-selective deposition. These molecules and this surface are one of many combinations that were calculated for comparison, and need not be a working process.", "equation": "O–H* + SiMe₃(NC₄H₈) → O–SiMe₂(NC₄H₈)* + CH₄", "notation": "A star marks what is bound to the surface. Me is methyl and NC₄H₈ is pyrrolidino.", "surface": "α-cristobalite SiO₂(101) with 4.9 single silanols per nm²", "molecules": ["SiMe₃(NC₄H₈), trimethyl(pyrrolidino)silane", "CH₄, methane"], "series": [{"series": "on several surfaces: SiMe₃(NC₄H₈) binds at X–H and loses Me as CH₄", "what_changes": "the surface", "here": "α-cristobalite SiO₂(101) with 4.9 single silanols per nm²"}, {"series": "on α-cristobalite SiO₂(101) with 4.9 single silanols per nm²: a precursor of Si binds at O–H and loses Me as CH₄", "what_changes": "the rest of the precursor", "here": "SiMe₃(NC₄H₈)"}, {"series": "on α-cristobalite SiO₂(101) with 4.9 single silanols per nm²: SiMe₃(NC₄H₈) binds at O–H and loses L as HL", "what_changes": "which ligand L reacts", "here": "Me"}], "method": {"slab": "The slab was cut from the bulk crystal, with two sheets of tetrahedra. Its lowest layers are held at the bulk's places, and their cut bonds are capped with H. Its top was annealed with the learned potential PET-MAD-S 1.6, and r²SCAN+rVV10 then chose among several forms. The cell has r²SCAN+rVV10's own lattice constants. For this record DFT relaxed all but the 40 held atoms of the slab's 112 (Si₃₂H₁₆O₆₄), in a periodic cell of 12.86 by 12.86 Å at 99° (1.63 nm²) that is 27.5 Å high.", "dft": "Plane-wave PAW DFT in our DFT code, with a cutoff of 540 eV (around which the plane waves fade out), the Γ point alone, Gaussian smearing of 0.01 eV and a dipole correction. Each gas is one molecule in a box, at the same cutoff. Structures were converged on r²SCAN+rVV10's own forces, to 0.03 eV/Å unless a doubt says otherwise, by our optimiser, in which a learned potential only chooses the next point. Each energy is then a single point with a search for lower electronic states, magnetic ones included. The values in HSE06-D3(BJ), rev-vdW-DF2, RPBE and ωB97M-V are such single points on r²SCAN+rVV10's structures, and not those methods' own minima or saddles. RPBE has no dispersion term, so can put a state that dispersion binds, as it does a large adsorbed molecule, far too high.", "search": "Paths were searched with the potential PET-MAD (PET-MAD-S 1.6, learned from r²SCAN without spin), with D3(BJ) added. From 8 choices of reacting atoms it relaxed 274 poses with the bonds half made, tried to climb from 33 of them to saddles, and drove the bonds from 20 other starts, and found 50 paths, repeats included. The choices were of these sorts: at an OH bonded to one Si, with that group's own hydrogen; at an OH bonded to one Si, whose proton is passed on by an OH bonded to one Si. A second learned potential made 192 further searches for saddles and relaxed 200 poses of the adsorbed gas. The path that is given began as the second potential's proposal. 10 of the lowest paths were then tried in DFT. The record gives one that runs downhill from the gas if there is one, and otherwise the lowest, preferring those without side reactions. Each saddle has a negative curvature in DFT, and was followed down on both sides. A lower path, or another reaction altogether, may exist. Any barrier between the gas and the path's start wasn't searched for in DFT.", "clusters": "A value “on a cluster” is the slab's in ωB97M-V, plus the named method's less ωB97M-V's on C7H21NOSi2, which is cut from each structure around the reacting atoms, with H on its 3 cut bonds. A gas is its own cluster. Those runs are our DFT code's, all-electron and scalar-relativistic, with the functionals in x2c-TZVPPall with added diffuse functions, and with no counterpoise correction. CCSD(T) is on restricted Hartree–Fock orbitals, with a frozen core and frozen natural orbitals, in x2c-TZVPPall, and MP2 adds the step to x2c-QZVPPall with diffuse functions, without extrapolating. Whatever the cluster leaves out, such as most of a molecule's binding by dispersion, stays the hybrid's. As a test of the cut, the change from r²SCAN+rVV10 to ωB97M-V in the barrier differs by 0.14 eV between cluster and slab, or 7% of that value.", "zero_point_terms": "They are harmonic, from the vibrations of 17 atoms at and around the reacting bonds, with all the others held. Each is for r²SCAN+rVV10's own states, and needn't suit a method whose value is between others. None is given for a value whose free molecule isn't wholly among those atoms.", "warnings": "The optimiser's points go through the program's interface for dynamics, which can warn of a trajectory's energy whenever the search jumps to an unrelated structure. A real change of electronic state at a given structure shows against its single point, and is then listed as a doubt."}, "known_errors": ["This sort of step missed our check against measurements. Against 4 measured apparent activation energies, of silanes with silica's OH and of water with Al–CH₃, with zero-point terms added, r²SCAN+rVV10 was off by 0.27 eV on average (31% of their mean size), and too low in 2. On the same structures the error was 0.26 eV (30%) in HSE06-D3(BJ), 0.28 eV (33%) in rev-vdW-DF2, 0.48 eV (56%) in RPBE. Of 5 differences over 0.3 eV between those cases, r²SCAN+rVV10 had the right sign in 3, and was off by 0.45 eV (55%) on average. One reference was measured in supercritical CO₂, and one is our slope through two measured rates. No barrier of a metal precursor, or on a nitride, was checked. As a rough test of energies, one molecule's ligand exchanges in r²SCAN+rVV10 released this share of a whole cycle's measured heat, which includes the film's condensation: 72% for Al₂O₃.", "In 97 random steps of this kind, searched with one potential, a second search with twice the tries found a path more than 0.1 eV lower, or one with no barrier, in 16, where barriers averaged 0.9 eV. Three slower ones hadn't ended, and neither search can find a mechanism that wasn't among its routes.", "On our structures, mostly of non-metals, VASP's single points repeated 133 of r²SCAN+rVV10's barriers to 0.008 eV on average (1% of their mean size), and 159 reaction energies to 0.012 eV (1%). A finer k-mesh moved such values by under 0.01 eV on average (under 1%), and by 0.17 eV at most.", "Energies are electronic ones, extrapolated to no smearing, with no zero-point, thermal or entropy terms and no spin–orbit coupling. They hold for this slab and coverage, and the slab's size wasn't varied for this case."], "reacting_bonds": {"site_and_mechanism": "at an OH bonded to one Si, with that group's own hydrogen", "bonds_to_form": ["H109–C118", "Si113–O105"], "bonds_to_break": ["O105–H109", "Si113–C118"]}, "outcome": "One saddle was found on the path.", "values": [{"quantity": "barrier", "definition": "The energy of the saddle less that of the adsorbed complex. The path itself starts 0.07 eV above the latter, and no barrier between those two was calculated.", "eV": {"r²SCAN+rVV10": 1.9, "CCSD(T) on a cluster": 2.03, "HSE06-D3(BJ)": 1.98, "rev-vdW-DF2": 1.81, "RPBE": 1.97, "ωB97M-V": 1.93}, "agreement": "The slab's 4 methods with dispersion span 0.17 eV, or 9% of r²SCAN+rVV10's value.", "zero_point_term_to_add_eV": {"r²SCAN+rVV10": -0.03}}, {"quantity": "saddle's energy from the gas", "definition": "The energy of the saddle less that of the reactants apart. It's negative where the saddle lies below the gas's level.", "eV": {"r²SCAN+rVV10": 0.84, "CCSD(T) on a cluster": 1.01, "HSE06-D3(BJ)": 0.91, "rev-vdW-DF2": 0.82, "RPBE": 1.99, "ωB97M-V": 0.91}, "agreement": "The slab's 4 methods with dispersion agree on the sign, and span 0.09 eV, or 11% of r²SCAN+rVV10's value. RPBE, without dispersion, has the same sign as r²SCAN+rVV10."}, {"quantity": "reverse barrier", "definition": "The energy of the saddle less that of the path's end.", "eV": {"r²SCAN+rVV10": 2.86, "CCSD(T) on a cluster": 3.1, "HSE06-D3(BJ)": 2.97, "rev-vdW-DF2": 2.69, "RPBE": 2.86, "ωB97M-V": 2.97}, "agreement": "The slab's 4 methods with dispersion span 0.28 eV, or 10% of r²SCAN+rVV10's value.", "zero_point_term_to_add_eV": {"r²SCAN+rVV10": -0.04}}, {"quantity": "adsorption energy", "definition": "The energy of the adsorbed complex less that of the reactants apart. It's negative where the gas binds, before it reacts. Only places near the reacting sites were searched.", "eV": {"r²SCAN+rVV10": -1.06, "CCSD(T) on a cluster": -1.02, "HSE06-D3(BJ)": -1.07, "rev-vdW-DF2": -0.99, "RPBE": 0.02, "ωB97M-V": -1.01}, "agreement": "The slab's 4 methods with dispersion agree on the sign, and span 0.08 eV, or 8% of r²SCAN+rVV10's value."}, {"quantity": "reaction energy", "definition": "The energy of the products apart less that of the reactants apart. It's negative where the step releases energy. The surface after was relaxed from this path's end, and may not be in its lowest form.", "eV": {"r²SCAN+rVV10": -1.85, "CCSD(T) on a cluster": -1.9, "HSE06-D3(BJ)": -1.87, "rev-vdW-DF2": -1.71, "RPBE": -0.99, "ωB97M-V": -1.88}, "agreement": "The slab's 4 methods with dispersion agree on the sign, and span 0.17 eV, or 9% of r²SCAN+rVV10's value. RPBE, without dispersion, has the same sign as r²SCAN+rVV10."}, {"quantity": "reaction energy to the lowest product found", "definition": "The same equation's energy, to the lowest product of a separate search over sites and conformers, which a learned potential proposed and DFT relaxed. No path to that product was calculated. This case's series take this value. Its route or site, before it relaxed: at an OH bonded to one Si, with that group's own hydrogen. In it O105 is bonded to Si81 and Si113; Si113 is bonded to O105, N129, C118 and C122.", "eV": {"r²SCAN+rVV10": -2.13, "HSE06-D3(BJ)": -2.12, "rev-vdW-DF2": -2.02, "RPBE": -1.2, "ωB97M-V": -2.09}, "agreement": "The slab's 4 methods with dispersion agree on the sign, and span 0.11 eV, or 5% of r²SCAN+rVV10's value. RPBE, without dispersion, has the same sign as r²SCAN+rVV10."}, {"quantity": "reaction energy before anything leaves", "definition": "The energy of the path's end less that of the reactants apart.", "eV": {"r²SCAN+rVV10": -2.02, "CCSD(T) on a cluster": -2.08, "HSE06-D3(BJ)": -2.06, "rev-vdW-DF2": -1.86, "RPBE": -0.87, "ωB97M-V": -2.06}, "agreement": "The slab's 4 methods with dispersion agree on the sign, and span 0.20 eV, or 10% of r²SCAN+rVV10's value. RPBE, without dispersion, has the same sign as r²SCAN+rVV10."}, {"quantity": "desorption energy of what leaves", "definition": "The energy of the products apart less that of the path's end. It includes the surface's relaxation afterwards, and no barrier to it was searched for.", "eV": {"r²SCAN+rVV10": 0.17, "CCSD(T) on a cluster": 0.18, "HSE06-D3(BJ)": 0.19, "rev-vdW-DF2": 0.15, "RPBE": -0.11, "ωB97M-V": 0.18}, "agreement": "The slab's 4 methods with dispersion agree on the sign, and span 0.04 eV, or 24% of r²SCAN+rVV10's value. RPBE, without dispersion, has the opposite sign to r²SCAN+rVV10.", "zero_point_term_to_add_eV": {"r²SCAN+rVV10": -0.04}}], "rate_constants": {"about": "log₁₀ of rates in s⁻¹ over one saddle at one site, by harmonic transition-state theory. Each takes its method's energies, and r²SCAN+rVV10's quantum vibrations of the atoms that the zero-point terms cover, with those under 50 cm⁻¹ raised to that. The spread is that of the methods with dispersion. It isn't the whole error, since tunnelling, other paths, anharmonic motion and the other atoms' entropy are left out. None is given where a barrier is too low for the theory, or from a molecule that the method binds by under 3kT. They haven't been checked against measurements, and aren't rates of growth or etching.", "tables": [{"of": "From the adsorbed complex over the saddle. The molecule can desorb instead, so this doesn't rank gases by how readily they react.", "rates": [{"celsius": 100, "log10_per_second": {"r²SCAN+rVV10": -13.4, "CCSD(T) on a cluster": -15.2, "HSE06-D3(BJ)": -14.6, "rev-vdW-DF2": -12.2, "RPBE": null, "ωB97M-V": -13.8}, "spread_in_decades": 3.0}, {"celsius": 200, "log10_per_second": {"r²SCAN+rVV10": -8.2, "CCSD(T) on a cluster": -9.6, "HSE06-D3(BJ)": -9.1, "rev-vdW-DF2": -7.2, "RPBE": null, "ωB97M-V": -8.4}, "spread_in_decades": 2.4}, {"celsius": 300, "log10_per_second": {"r²SCAN+rVV10": -4.7, "CCSD(T) on a cluster": -5.9, "HSE06-D3(BJ)": -5.5, "rev-vdW-DF2": -3.9, "RPBE": null, "ωB97M-V": -5.0}, "spread_in_decades": 2.0}, {"celsius": 400, "log10_per_second": {"r²SCAN+rVV10": -2.3, "CCSD(T) on a cluster": -3.3, "HSE06-D3(BJ)": -3.0, "rev-vdW-DF2": -1.6, "RPBE": null, "ωB97M-V": -2.5}, "spread_in_decades": 1.7}]}, {"of": "Backwards from the path's end over the saddle. The molecule can desorb instead, so this doesn't rank gases by how readily they react.", "rates": [{"celsius": 100, "log10_per_second": {"r²SCAN+rVV10": -27.0, "CCSD(T) on a cluster": -30.2, "HSE06-D3(BJ)": -28.5, "rev-vdW-DF2": -24.6, "RPBE": null, "ωB97M-V": -28.5}, "spread_in_decades": 5.6}, {"celsius": 200, "log10_per_second": {"r²SCAN+rVV10": -19.0, "CCSD(T) on a cluster": -21.6, "HSE06-D3(BJ)": -20.2, "rev-vdW-DF2": null, "RPBE": null, "ωB97M-V": -20.2}}, {"celsius": 300, "log10_per_second": {"r²SCAN+rVV10": null, "CCSD(T) on a cluster": null, "HSE06-D3(BJ)": -14.8, "rev-vdW-DF2": null, "RPBE": null, "ωB97M-V": null}}]}]}, "states": {"about": "All of these are r²SCAN+rVV10's, unless a key names another method. An atom's number is its place in the cell, and a bonded neighbour is any atom within about 1.3 times the sum of the covalent radii, which at a saddle can be a mere contact. Energies count from the surface before the step, with any arriving gas far away. An imaginary wavenumber is from DFT's curvature along a direction that the optimiser's model gave, so its size is a lower limit. Stiff vibrations are the harmonic ones above 1300 cm⁻¹, of the atoms around the reacting bonds alone. A slab's gap and edges are those of the whole thin slab at its k-points, surface states and underside included, so they aren't the material's own. Where a molecule has no bound empty level, its LUMO is a state of its box. The dipole is the whole cell's, and is positive where its positive end is on top.", "in_order": [{"state": "the surface before the step", "is": "a minimum", "lengths_Å": {"O105–H109": 0.96}, "stiff_vibrations_per_cm": [3799], "bonded_neighbours_Å": {"O105": "H109 0.96, Si81 1.63", "H109": "O105 0.96"}, "bader_charges_e": {"O105": -1.45, "H109": 0.62}, "gap_eV": {"r²SCAN+rVV10": 6.72, "HSE06-D3(BJ)": 7.77}, "band_edges_from_the_vacuum_eV": {"r²SCAN+rVV10": {"highest_filled": -8.31, "lowest_empty": -1.59}, "HSE06-D3(BJ)": {"highest_filled": -9.17, "lowest_empty": -1.4}}, "dipole_e_Å": -0.08}, {"state": "the arriving gas", "is": "a molecule of SiC₇H₁₇N", "lengths_Å": {"Si113–C118": 1.87}, "bonded_neighbours_Å": {"Si113": "N129 1.73, C118 1.87, C114 1.87, C122 1.88", "C118": "H119 1.09, H120 1.09, H121 1.09, Si113 1.87"}, "bader_charges_e": {"Si113": 3.02, "C118": -0.73}, "homo_lumo_gap_eV": {"r²SCAN+rVV10": 4.8, "HSE06-D3(BJ)": 5.15}}, {"state": "the adsorbed complex", "is": "a minimum off the path, the lowest that was found with the gas whole, which may lie at another site", "energy_eV": -1.06, "lengths_Å": {"Si113–C118": 1.86, "N129–H102": 1.52, "Si113–H102": 2.65}, "bonded_neighbours_Å": {"H102": "O98 1.05", "Si113": "N129 1.77, C118 1.86, C122 1.86, C114 1.87", "C118": "H120 1.09, H121 1.09, H119 1.09, Si113 1.86", "N129": "C128 1.49, C130 1.50, Si113 1.77"}, "bader_charges_e": {"H102": 0.62, "Si113": 3.0, "C118": -0.76, "N129": -1.45, "sum over the atoms from the gas": 0.12}, "gap_eV": {"r²SCAN+rVV10": 4.82, "HSE06-D3(BJ)": 5.68}, "dipole_e_Å": 0.39}, {"state": "the path's start", "is": "a minimum", "energy_eV": -0.99, "lengths_Å": {"H109–C118": 3.07, "Si113–O105": 3.39, "O105–H109": 1.07, "Si113–C118": 1.86}}, {"state": "the saddle", "is": "a saddle", "energy_eV": 0.84, "lengths_Å": {"H109–C118": 1.17, "Si113–O105": 2.96, "O105–H109": 1.67, "Si113–C118": 2.23}, "angles_deg": {"O105–H109–C118": 164, "Si113–C118–H109": 62, "H109–O105–Si113": 39, "C118–Si113–O105": 64}, "imaginary_wavenumber_per_cm": 118, "bonded_neighbours_Å": {"O105": "Si81 1.58", "H109": "C118 1.17", "Si113": "N129 1.67, C114 1.84, C122 1.86, C118 2.23", "C118": "H121 1.09, H120 1.09, H119 1.10, H109 1.17, Si113 2.23"}, "bader_charges_e": {"O105": -1.57, "H109": 0.23, "Si113": 2.96, "C118": -0.46}, "gap_eV": {"r²SCAN+rVV10": 4.99, "HSE06-D3(BJ)": 5.7}, "dipole_e_Å": 0.86}, {"state": "the path's end", "is": "a minimum", "energy_eV": -2.02, "lengths_Å": {"H109–C118": 1.09, "Si113–O105": 1.68, "O105–H109": 5.01, "Si113–C118": 5.42}, "bonded_neighbours_Å": {"O105": "Si81 1.61, Si113 1.68", "H109": "C118 1.09", "Si113": "O105 1.68, N129 1.70, C122 1.85, C114 1.86", "C118": "H121 1.09, H109 1.09, H120 1.09, H119 1.09"}, "bader_charges_e": {"O105": -1.69, "H109": 0.0, "Si113": 3.12, "C118": 0.01}, "gap_eV": {"r²SCAN+rVV10": 3.9, "HSE06-D3(BJ)": 4.78}, "dipole_e_Å": 0.21}, {"state": "the surface after the step", "is": "a minimum", "lengths_Å": {"Si113–O105": 1.68}, "bonded_neighbours_Å": {"O105": "Si81 1.61, Si113 1.68", "Si113": "O105 1.68, N129 1.70, C122 1.85, C114 1.86"}, "bader_charges_e": {"O105": -1.69, "Si113": 3.12}, "gap_eV": {"r²SCAN+rVV10": 3.89, "HSE06-D3(BJ)": 4.76}, "band_edges_from_the_vacuum_eV": {"r²SCAN+rVV10": {"highest_filled": -5.19, "lowest_empty": -1.3}, "HSE06-D3(BJ)": {"highest_filled": -5.89, "lowest_empty": -1.13}}, "dipole_e_Å": 0.2}, {"state": "the leaving gas", "is": "a molecule of CH₄", "lengths_Å": {"H109–C118": 1.09}, "bonded_neighbours_Å": {"H109": "C118 1.09", "C118": "H120 1.09, H119 1.09, H121 1.09, H109 1.09"}, "bader_charges_e": {"H109": -0.01, "C118": 0.02}, "homo_lumo_gap_eV": {"r²SCAN+rVV10": 9.74, "HSE06-D3(BJ)": 10.18}}]}, "structures": {"about": "Positions in Å of the reacting groups and the atoms that hold them, with the vacuum along +z. The slab is periodic in its plane, so two bonded atoms may be printed a cell apart. The minima and saddles are r²SCAN+rVV10's.", "the path's start": "Si81 5.02 12.21 12.74; O105 4.73 11.40 14.10; H109 4.92 11.87 15.05; Si113 5.08 11.14 17.46; C114 3.45 10.29 17.21; H115 3.38 9.41 17.84; H116 2.60 10.94 17.45; H117 3.33 9.97 16.17; C118 6.50 10.05 16.95; H119 6.46 9.83 15.88; H120 7.47 10.51 17.15; H121 6.47 9.10 17.49; C122 5.27 11.71 19.23; H123 5.27 10.85 19.91; H124 6.20 12.26 19.39; H125 4.44 12.36 19.54; C126 4.53 14.70 15.61; C127 6.00 14.76 16.05; C128 6.40 13.29 16.24; N129 5.11 12.53 16.36; C130 4.00 13.52 16.41; H131 3.98 15.62 15.81; H132 4.46 14.50 14.54; H133 6.63 15.27 15.33; H134 6.07 15.30 17.00; H135 6.95 12.91 15.39; H136 7.02 13.16 17.13; H137 3.77 13.82 17.44; H138 3.10 13.07 15.98", "the saddle": "Si81 4.97 12.18 12.78; O105 4.70 11.34 14.10; H109 6.11 11.34 14.99; Si113 5.68 11.82 16.84; C114 4.40 10.50 16.89; H115 4.78 9.57 16.45; H116 4.14 10.30 17.94; H117 3.51 10.79 16.34; C118 7.24 11.35 15.32; H119 7.52 11.29 14.26; H120 7.71 12.27 15.67; H121 7.62 10.46 15.80; C122 6.92 11.68 18.22; H123 7.33 10.67 18.29; H124 7.75 12.38 18.12; H125 6.41 11.90 19.16; C126 4.17 15.19 15.43; C127 5.19 15.76 16.41; C128 6.09 14.55 16.69; N129 5.17 13.39 16.62; C130 3.88 13.81 16.02; H131 3.27 15.79 15.33; H132 4.62 15.08 14.44; H133 5.75 16.60 16.01; H134 4.69 16.07 17.33; H135 6.86 14.48 15.91; H136 6.58 14.61 17.66; H137 3.11 13.88 16.79; H138 3.56 13.09 15.26", "the path's end": "Si81 5.09 12.20 12.76; O105 4.93 11.36 14.13; H109 9.77 12.12 15.15; Si113 5.10 11.60 15.78; C114 3.52 10.91 16.50; H115 3.30 9.93 16.08; H116 3.59 10.81 17.58; H117 2.69 11.59 16.29; C118 10.51 11.56 15.71; H119 11.47 11.62 15.20; H120 10.60 11.98 16.71; H121 10.21 10.51 15.78; C122 6.62 10.68 16.29; H123 6.54 9.62 16.03; H124 7.50 11.07 15.77; H125 6.80 10.76 17.36; C126 4.81 15.51 15.60; C127 6.10 15.44 16.41; C128 6.52 13.98 16.24; N129 5.24 13.25 16.14; C130 4.13 14.20 15.97; H131 4.19 16.39 15.83; H132 5.03 15.52 14.53; H133 6.86 16.14 16.05; H134 5.90 15.66 17.46; H135 7.12 13.87 15.32; H136 7.12 13.62 17.08; H137 3.55 14.30 16.90; H138 3.44 13.87 15.18"}, "run_times": ["search for the step's paths with the learned potential PET-MAD and D3(BJ) (138 atoms): 4,008 s on 16 vCPUs (Intel Xeon).", "first guesses at the step's saddles with the learned potential PET-MAD and D3(BJ) (138 atoms): 396 s on 16 vCPUs (Intel Xeon).", "searches for saddles and their ends with a learned potential, and not DFT, 3 runs (138 atoms): 59 to 378 s each on one shared H100.", "turning groups about their bonds, with no energies: 2 s on 4 vCPUs (Intel Xeon).", "relaxations with a learned potential, and not DFT, 2 runs (133 to 138 atoms): 42 to 47 s each on one shared H100.", "checks of the proposed structures with the learned potential PET-MAD and D3(BJ), 2 runs (138 atoms): 63 to 182 s each on 8 vCPUs (AMD EPYC, Intel Xeon).", "r²SCAN+rVV10 relaxation in our DFT code, with the learned potential PET-MAD choosing the steps, 11 runs (112 to 138 atoms): 40 to 225 s each on 16 vCPUs (AMD EPYC, Intel Xeon).", "r²SCAN+rVV10 single point in our DFT code, with a search for lower electronic states, 14 runs (112 to 138 atoms): 43 to 231 s each on 16 vCPUs (AMD EPYC, AMD EPYC 9755, Intel Xeon).", "r²SCAN+rVV10 relaxation of a molecule in our DFT code, with the learned potential PET-MAD choosing the steps, 3 runs (5 to 26 atoms): 22 to 75 s each on 8 vCPUs (AMD EPYC, Intel Xeon).", "r²SCAN+rVV10 single point of a molecule in our DFT code, with a search for lower electronic states, 3 runs (5 to 26 atoms): 19 to 56 s each on 8 vCPUs (AMD EPYC, AMD EPYC 9755).", "r²SCAN+rVV10 search for saddles and their ends in our DFT code, with the learned potential PET-MAD choosing the steps (138 atoms): 2,291 s on 16 vCPUs (AMD EPYC).", "search for the lowest product with the learned potential PET-MAD and D3(BJ) (138 atoms): 799 s on 16 vCPUs (AMD EPYC).", "rev-vdW-DF2 single point in our DFT code, with a search for lower electronic states, 2 runs (112 to 133 atoms): 34 to 55 s each on 16 vCPUs (AMD EPYC).", "RPBE single point in our DFT code, with a search for lower electronic states, 2 runs (112 to 133 atoms): 29 to 80 s each on 16 vCPUs (AMD EPYC, Intel Xeon).", "HSE06-D3(BJ) single point in our DFT code, with a search for lower electronic states (133 atoms): 423 s on 16 vCPUs (Intel Xeon).", "ωB97M-V single point in our DFT code, with a search for lower electronic states (133 atoms): 819 s on 16 vCPUs (Intel Xeon).", "rev-vdW-DF2 single point of a molecule in our DFT code, with a search for lower electronic states, 2 runs (5 to 26 atoms): 17 to 54 s each on 8 vCPUs (AMD EPYC, Intel Xeon).", "RPBE single point of a molecule in our DFT code, with a search for lower electronic states, 2 runs (5 to 26 atoms): 7 to 33 s each on 8 vCPUs (AMD EPYC, Intel Xeon).", "HSE06-D3(BJ) single point of a molecule in our DFT code, with a search for lower electronic states (26 atoms): 10 s on one H200.", "ωB97M-V single point of a molecule in our DFT code, with a search for lower electronic states (26 atoms): 15 s on one H200.", "HSE06-D3(BJ) single point of a molecule in our DFT code, with a search for lower electronic states (5 atoms): 14 s on 8 vCPUs (AMD EPYC).", "ωB97M-V single point of a molecule in our DFT code, with a search for lower electronic states (5 atoms): 47 s on 8 vCPUs (AMD EPYC).", "HSE06-D3(BJ) single point in our DFT code, with a search for lower electronic states (112 atoms): 18 s on one H200.", "ωB97M-V single point in our DFT code, with a search for lower electronic states (112 atoms): 29 s on one H200.", "rev-vdW-DF2 single points on 4 structures in our DFT code, with a search for lower electronic states (138 atoms): 529 s on 16 vCPUs (Intel Xeon).", "RPBE single points on 4 structures in our DFT code, with a search for lower electronic states (138 atoms): 201 s on 16 vCPUs (Intel Xeon).", "HSE06-D3(BJ) single points on 4 structures in our DFT code, with a search for lower electronic states (138 atoms): 2,426 s on 16 vCPUs (Intel Xeon).", "ωB97M-V single points on 4 structures in our DFT code, with a search for lower electronic states (138 atoms): 4,898 s on 16 vCPUs (Intel Xeon).", "r²SCAN+rVV10 force constants by finite differences in our DFT code, 5 runs (112 to 138 atoms): 117 to 2,797 s each on 16 vCPUs (AMD EPYC, Intel Xeon).", "r²SCAN+rVV10 force constants by finite differences in our DFT code, 2 runs (5 to 26 atoms): 91 to 737 s each on 8 vCPUs (AMD EPYC).", "single points of a molecule or a capped cluster in HSE06-D3(BJ), ωB97M-V, r²SCAN+rVV10, in a triple-zeta basis, in our DFT code, 7 runs (5 to 32 atoms): 5 to 65 s each on 8 vCPUs (AMD EPYC, Intel Xeon).", "CCSD(T) of a molecule or a capped cluster in a triple-zeta basis, with MP2 in a quadruple-zeta one, in our DFT code, 2 runs (5 to 6 atoms): 7 to 8 s each on 8 vCPUs (AMD EPYC).", "CCSD(T) of a molecule or a capped cluster in a triple-zeta basis, with MP2 in a quadruple-zeta one, in our DFT code (26 atoms): 237 s on 16 vCPUs (AMD EPYC).", "CCSD(T) of a molecule or a capped cluster in a triple-zeta basis, with MP2 in a quadruple-zeta one, in our DFT code, 4 runs (27 to 32 atoms): 239 to 373 s each on 32 vCPUs (AMD EPYC 9755, Intel Xeon)."]}